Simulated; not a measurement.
{"formula": "C12H10CdN2O8", "space_group": "P2/c", "property": "point defect", "of": {"defect": "F on O's site", "site": ["O", "4g", 0.0405, 0.1951, 0.6095]}, "method": {"name": "HSE06 supercell at one k-point, with the atoms held where r²SCAN+rVV10 left them after a search in PBEsol, and corrected for its size", "program": "VASP 6.6.1, with our DFT code for the band gap and the permittivities, and pydefect 0.10.1 for the correction"}, "notes": ["Charges from +1 to −1 were calculated, in a supercell of 132 atoms whose images lie 11.0 Å apart. There, at one mean-value k-point, away from Γ, VASP relaxed 14 defect structures with PBEsol, and then, with r²SCAN+rVV10, the best at each charge that the defect held. A relaxation stops, often at its first step in the second functional, once it is predicted to gain under 4 meV more in the first or 8 meV in the second, and that gain is counted. One that runs out of steps may have up to 50 meV left. The size correction (after Kumagai and Oba) uses a static permittivity of 4.0 to 4.6 by axis. Of three sites it is on the one that is lowest at a charge of +1, by 1.21 and 1.62 eV in PBEsol. Its other charges were started only there, and on another site its levels may differ. Of the four sites that O has, only three were calculated.", "Only the nearest neighbours are listed, so longer bonds may be left out.", "The remaining notes are on the crystal's structure and ground state.", "The gap in r²SCAN+rVV10 is typically 20 to 30% too narrow, by our tests."], "caution": "Some of these results are doubtful; see the notes after them.", "structure": {"cell": {"a": 8.299, "b": 7.274, "c": 10.585, "beta": 93.49}, "sites": [["N", "4g", 0.3508, 0.131, 0.1302], ["H", "4g", 0.0816, 0.2535, 0.5337], ["H", "4g", 0.1197, 0.1005, 0.6403], ["H", "4g", 0.2014, 0.071, 0.9725], ["H", "4g", 0.3559, 0.3565, 0.5916], ["H", "4g", 0.3853, 0.2082, 0.8222], ["Cd", "2e", 0, 0.5786, 0.25], ["C", "4g", 0.2555, 0.3874, 0.3465], ["C", "4g", 0.3155, 0.1327, 0.0033], ["C", "4g", 0.4042, 0.2921, 0.3996], ["C", "4g", 0.4191, 0.2116, 0.9226], ["C", "4g", 0.4377, 0.2908, 0.5297], ["C", "4g", 0.488, 0.2137, 0.1806], ["O", "4g", 0.0405, 0.1951, 0.6095], ["O", "4g", 0.1315, 0.388, 0.41], ["O", "4g", 0.253, 0.0512, 0.2042], ["O", "4g", 0.2604, 0.4717, 0.2428]], "relaxed_in": "r²SCAN+rVV10", "starting_structure": "a measured one from the Crystallography Open Database"}, "values": {"host_band_gap_eV": 3.53, "stable_charges": [1, 0], "further_charges_may_be_stable": true, "transition_levels": [{"charges": "+1/0", "above_valence_band_eV": null, "below_conduction_band_eV": null}]}, "ground_state": {"method": "r²SCAN+rVV10", "program": "our DFT code", "energy_above_hull_meV_per_atom": 294, "magnetic_order": "none"}, "notes_on_the_results": {"notes": ["VASP then ran HSE06 on two of the defect's structures and on the perfect cell, with the atoms held. Those are the states that were stable in r²SCAN or might become so, and the hybrid hasn't tested any other charge. The valence-band top is the perfect cell's highest level, moved by r²SCAN's step from its k-point to the true top, and the gap of 3.5 eV is HSE06's by our DFT code.", "The study in r²SCAN has these doubts. At a charge of −1, but for the move of the conduction-band bottom to HSE06's, electrons are bound hardly more deeply than in the perfect crystal, if at all, and may lie on the host. So that charge isn't counted. Whether a charge more negative than +1 is stable isn't known, since that turns on an energy that this method can't give. The hybrid ran only on its structures, so a level beside a charge of −1 isn't settled here either.", "As the Fermi level rises through the gap, the defect's charge goes from +1 to 0. (+1/0) isn't settled: at a charge of 0, no state was found that holds its electron, but with a calculated band mass of 3.2 free-electron masses that would be bound too tightly for a hydrogen-like model. Whatever that state's energy, the charges +1 and −1 cross 3.45 eV above the valence-band top and 0.08 eV below the conduction-band bottom, so the donor level is at least that deep. It isn't known whether the defect can turn negative.", "Counting from the valence-band top, the study from r²SCAN+rVV10's energies, in the same gap, has (+1/−1) unsettled at 3.24 eV. Not all of that study's levels are settled.", "At a charge of +1, it has 2 H at 1.35 to 1.39 Å, where O had 2 H at 0.99 Å, and lies 0.4 Å off the site.", "HSE06 often makes so wide a gap too narrow, by a few tenths of an eV or, in the widest, by over 2 eV, so levels may lie further from one edge or both than is given, and one just inside the true gap may be missed.", "The remaining notes are on the crystal's structure and ground state.", "Its volume ends 6% smaller than in the measured structure from which it began. The calculation leaves out thermal and zero-point expansion."], "on_the_method": {"known_error": "Twenty donors' levels were 0.13 eV from measured ones on average, but the eight deeper than 0.1 eV were 0.3 off and the worst 1.2."}}, "run_times": {"this_property": ["Our DFT code, r²SCAN single point, 2 runs (66 atoms): 14 s (18 k-points) and 15 s (75 k-points) on 16 vCPUs (AMD EPYC).", "Our DFT code, r²SCAN single point with band energies, 4 runs (66 atoms): from 11 s (18 k-points, bands at 10 k-points) to 20 s (18 k-points, bands at 46 k-points) on 16 vCPUs, summing to 62 s.", "Our DFT code, HSE06 single point with band energies (66 atoms, 18 k-points, bands at 3 k-points): 5.5 min on 32 vCPUs (Intel Xeon).", "Our DFT code, r²SCAN DFPT Γ-point phonons, permittivity and Born charges with their ground state (66 atoms, 24 k-points, further k-points of its own for the field's response): 4.6 min on 16 vCPUs (Intel Xeon).", "pydefect, finite-size charge corrections, 16 runs: 2 to 4 s each on 4 vCPUs, summing to 48 s.", "Its runs, timed or not, include those on the perfect crystal, and the semilocal search for the defect's structures."]}}